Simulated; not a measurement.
{"step": "MoI4* → MoI3* + I*", "face": "Mo₅Si₃(110)", "about": "Part of a network of reactions for the thermal atomic layer deposition of Mo5Si3 on itself. The slab was cut from the crystal at rev-vdW-DF2's lattice (a = 9.661, c = 4.905 Å), and is 6.8 Å thick, with its lowest 39% of atoms held and Si outermost. In rev-vdW-DF2 it had the lowest surface energy of 18 endings of 3 low-index faces that aren't polar, each in its smallest cell, at chemical potentials midway between those of the film's equilibria with its two neighbouring solids. In rev-vdW-DF2's tests of this slab with Cl, CO and an adatom, a finer k-mesh than the energies' moved an energy of adsorption by up to 0.01 eV (0.7%), a wider cell (where the site was the same) by 0.010 eV (0.5%), and more held layers by 0.11 eV (5.8%), where the percentages are of those energies' mean size.", "method": "Plane-wave PAW DFT in our DFT code. rev-vdW-DF2 made the structures and vibrations, from starts that learned potentials proposed, and r²SCAN+rVV10, optB88-vdW and RPBE are single points on those structures. optB88-vdW is close kin to rev-vdW-DF2, so their agreement shows little, and RPBE has no dispersion, so it binds large fragments too weakly. A star marks what is adsorbed. Each fragment is alone in its cell on a clean face, where a film that grows is crowded and rough. Energies are electronic, with no zero-point energy unless they say so. The slab is Mo30Si24, with its lowest 21 atoms held, in a cell of 1.01 nm² by 22.5 Å, with a dipole correction. Its k-mesh is 2×2 shifted for structures and 3×3 for energies, which are extrapolated from a Gaussian smearing of 0.2 eV. Each energy had a search for lower electronic states. rev-vdW-DF2's also tested for a magnet, and the other methods have spin only where it found one. Wavenumbers are with the slab held still, so by the reduced mass the stretch of a bond to one of its atoms is too low, by up to about half where that atom is much the lighter. Reactants and products are each at their lowest found, and apart, from runs that aren't among those timed here. For a metal complex that any cycle doses, a whole silane, H2, O2, O3 and N2O, that is only among the forms in which it lands from the gas. Free molecules and solids were relaxed in rev-vdW-DF2 too, in cells and meshes of their own, and each method has one cutoff for them and the slab. Atoms count as bonded within 1.22 times the sum of their covalent radii plus 0.1 Å, and hollows of different stacking aren't told apart.", "search": "The learned potential PET-MAD began 18 scans and 40 guesses with the bonds half made, and refined the lowest, which it also tried at 24 other places. Another learned potential climbed from 32 copies of the lowest tops. DFT tried 2 of the lowest paths, and a lower one may exist. Moves between sites and conformers are taken to be faster than the step. One calculator jumped between all these structures, which is the likely cause of any warning on its trajectory's energy.", "known_errors": ["Against 15 barriers of small molecules on Ru, Rh, Ir and NiAl, derived from measurements (three are those of functionals that match molecular beams, one of them RPBE), the mean absolute error was 0.41 eV (46% of the mean size) in rev-vdW-DF2, 0.50 (55%) in r²SCAN+rVV10, 0.35 (39%) in optB88-vdW and 0.16 (18%) in RPBE. On average rev-vdW-DF2 put the 7 from the gas 0.56 eV (77%) too low, the 5 splittings on the surface 0.29 eV (31%) too low and the 3 recombinations 0.28 eV (22%) too high. In rev-vdW-DF2, 29 differences between them of over 0.2 eV (0.87 on average) were 58% off, and 86% had the right sign. So rev-vdW-DF2 missed our pass mark (0.2 eV and 25%, with differences under 50% off and 85% right in sign). RPBE met it. Trends between faces are barely tested. No measured case had a halogen, a precursor or a large ligand, or was on Mo or a silicide.", "In all 26 whole reactions that were checked against tabulated enthalpies (of metal halides, carbonyls and RuO₄), all four methods put the way from the gaseous precursor to the film too far uphill, by a mean 1.6 to 1.9 eV a molecule (47% to 57% of the mean size). Their spread doesn't show this error, and how it's shared among the steps is unknown.", "A random 162 steps were searched again on PET-MAD alone, about three times as hard and from another seed. In rev-vdW-DF2 its top was over 0.1 eV lower (about 14% of a typical barrier) in 24, and that much higher in 11. Only 10 of the lower ones were converged saddles that lead to the products, and those were at most 0.5 eV lower.", "As a test of the program alone, VASP made r²SCAN+rVV10 single points on the same structures for 1099 steps of smaller fragments without spin. Its barriers differed from our DFT code's by a mean 0.004 eV (0.6% of their mean size), and by at most 0.03."], "outcome": "On the lowest proposed path DFT couldn't converge this step's saddle, so the barrier is only an estimate, which may be too high or too low. The top is no stationary point: DFT relaxed it with its reacting coordinates held where PET-MAD's path was highest, and with springs on any other bond within the adsorbate that was about to part. ", "reaction_energy_eV": {"rev-vdW-DF2": -2.36, "r²SCAN+rVV10": -2.5, "optB88-vdW": -2.23, "RPBE": -2.15, "range": "0.35 eV, 15% of their mean size (0.27 eV without RPBE)", "signs": "agree"}, "in_rev-vdW-DF2": {"apart": {"MoI4*": "Mo to 1 Mo and 2 Si; I to 2 Mo; I to 1 Si (×2)", "MoI3*": "Mo to 3 Mo and 3 Si; I to 2 Mo (×2)", "I*": "I to 2 Mo"}, "at_the_top": {"bonds_to_the_slab_Å": {"Mo1–Si(s)": [2.38], "Mo1–Mo(s)": [2.98, 3.11], "I2–Si(s)": [3.03], "I3–Mo(s)": [2.81, 2.83], "I4–Si(s)": [3.04], "I5–Mo(s)": [2.89, 2.89], "I5–Si(s)": [3.03]}, "own_bonds_Å": {"Mo1–I2": 2.77, "Mo1–I3": 2.89, "Mo1–I4": 2.75, "Mo1–I5": 2.69}, "bader_charge_e": -0.67, "bader_charges_e": {"Mo1": 0.6, "I2": -0.35, "I3": -0.28, "I4": -0.37, "I5": -0.26}, "work_function_eV": {"clean": 4.92, "with_it": 4.73}, "d_band_centre_of_the_bonded_atoms_when_clean_eV": -0.32, "moment_of_the_cell_μB": 0.94, "largest_move_of_a_slab_atom_Å": 0.18, "wavenumbers_cm-1": "11i 30 38 46 48 65 76 94 95 100 108 126 169 197 214", "structure_Å": "Mo1 0.00 0.00 1.22; I2 -1.48 -1.80 2.71; I3 2.03 -2.03 1.52; I4 1.54 1.60 2.85; I5 -2.05 1.72 1.49; Si(s) 0.39 -0.62 -1.05; Mo(s) -0.44 2.08 -0.88; Mo(s) -2.30 0.08 -0.88; Si(s) -2.84 -2.28 0.04; Mo(s) 3.16 -1.26 -0.93; Mo(s) 1.29 -3.27 -0.92; Si(s) 1.86 2.79 0.07; Si(s) -3.30 2.86 -1.03"}}, "doubts": ["Some of these results are doubtful; see the notes after them."], "notes_on_the_results": {"doubts": ["On PET-MAD the molecule broke as it landed in 70 of 112 tries, so it probably also has a faster way to split than this one."]}, "run_times": ["a search for a fragment's poses with the learned potential PET-MAD (59 atoms): 1,057 s on 16 vCPUs (AMD EPYC).", "a search for a step's saddles with the learned potential PET-MAD (59 atoms): 414 s on 16 vCPUs (Intel Xeon).", "rev-vdW-DF2 search for a saddle and its ends in our DFT code, with the learned potential PET-MAD choosing the steps, 2 runs (59 atoms): 724 to 5,835 s each on 16 vCPUs (Intel Xeon).", "rev-vdW-DF2 relaxation of a slab in our DFT code (54 atoms): 20 s on 16 vCPUs (AMD EPYC).", "rev-vdW-DF2 single point on a slab in our DFT code, with a search for lower electronic states, 3 runs (54 to 59 atoms): 14 to 289 s each on 16 vCPUs (AMD EPYC, Intel Xeon).", "r²SCAN+rVV10 single point on a slab in our DFT code, with a search for lower electronic states, 2 runs (54 to 59 atoms): 105 to 278 s each on 16 vCPUs (AMD EPYC, Intel Xeon).", "optB88-vdW single point on a slab in our DFT code, with a search for lower electronic states, 2 runs (54 to 59 atoms): 19 to 278 s each on 16 vCPUs (AMD EPYC).", "RPBE single point on a slab in our DFT code, with a search for lower electronic states, 2 runs (54 to 59 atoms): 16 to 273 s each on 16 vCPUs (AMD EPYC, Intel Xeon).", "searches for saddles and their ends with a learned potential, and not DFT (59 atoms): 49 s on one shared H100.", "rev-vdW-DF2 force constants of an adsorbate by finite differences in our DFT code (59 atoms): 535 s on 16 vCPUs (AMD EPYC)."]}